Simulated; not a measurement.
{"formula": "RbBaMoF6", "space_group": "P-31c", "property": "relaxed structure and formation energy", "method": {"name": "r²SCAN+U (U = 2.7 eV on Mo)", "program": "dft", "known_error": "On oxides and halides with a U in our tests, it missed measured formation enthalpies by 0.03 eV per atom and volumes by 1% on average. Its competing phases and elements may have used any of our builds. Put on one zero, their energies agreed within 0.13 meV per atom in nine of ten, but about one magnetic run in fifty ended in another state."}, "notes": ["The hull is built from a list of measured and predicted phases of these elements, in the same method. Most of those were relaxed by a learned potential and then loosely by DFT, which in a few left the potential's cell as it was.", "The energies of the metals with a U, and of O₂, F₂ and Cl₂, each have a shift that is fitted to measured formation enthalpies.", "In our tests on fluorides of Cr and Co, the method favoured the metal's higher valence by about 0.2 eV per metal atom, which bears on the energy above the hull.", "The formation energy is relative to bcc Rb, bcc Ba, Mo's fitted energy and F₂'s fitted energy.", "Our list of phases has no other structure of this formula, so none was compared.", "The gap in r²SCAN+U may be too narrow, but a U on Mo or W can also open a gap in a crystal that is really a metal.", "r²SCAN+U can choose the wrong magnetic order, or give one to a crystal that really has none."], "caution": "Some of these results are doubtful; see the notes after them.", "structure": {"cell": {"a": 6.604, "c": 9.067}, "sites": [["Rb", "2b", 0, 0, 0], ["Ba", "2c", "1/3", "2/3", 0.25], ["Mo", "2d", "2/3", "1/3", 0.25], ["F", "12i", 0.0608, 0.4011, 0.6328]], "relaxed_in": "r²SCAN+U (U = 2.7 eV on Mo)", "before_relaxation": {"source": "a calculated one from the Alexandria database", "space_group": "P-31c", "cell": {"a": 6.608, "c": 9.963}, "sites": [["Rb", "2b", 0, 0, 0], ["Ba", "2c", "1/3", "2/3", 0.25], ["Mo", "2d", "2/3", "1/3", 0.25], ["F", "12i", 0.0579, 0.3985, 0.6386]]}}, "values": {"formation_energy_eV_per_atom": -3.294, "energy_above_hull_meV_per_atom": 58, "band_gap_eV": 4.07, "gap_is_direct": true, "least_direct_gap_eV": 4.07, "density_g_per_cm3": 4.2, "volume_Å3_per_atom": 19.02, "magnetic_order": "ferromagnetic", "kind_of_order_is_decided_in_this_method": false, "net_moment_μB_per_formula_unit": 3.0, "dimensions_of_bonding": 3, "is_polar": false, "nearest_neighbours_Å": {"Mo–F": 2.07, "Ba–F": 2.63, "Rb–F": 2.75}, "neighbours": {"Rb": "6 F at 2.75 Å [RbF₆ octahedron, angles 78 to 102°]", "Ba": "6 F at 2.63 Å", "Mo": "6 F at 2.07 Å [MoF₆ octahedron, angles 82 to 96°]", "F": "1 Mo at 2.07 Å, 1 Ba at 2.63 Å and 1 Rb at 2.75 Å"}, "shortest_distances_of_other_pairs_Å": {"Ba–Mo": 3.81}, "lowest_mixture_of_other_formulas": [{"formula": "Rb2MoF5", "space_group": "Pnma", "share_of_atoms": 0.444, "formation_energy_eV_per_atom": -2.977, "structure_is_from": "Alexandria"}, {"formula": "BaMoF5", "space_group": "P2_12_12_1", "share_of_atoms": 0.389, "formation_energy_eV_per_atom": -3.42, "structure_is_by_analogy": true}, {"formula": "BaF2", "space_group": "Fm-3m", "share_of_atoms": 0.167, "formation_energy_eV_per_atom": -4.197, "structure_is_from": "the Materials Project"}], "energy_above_that_mixture_meV_per_atom": 58}, "notes_on_the_results": {"notes": ["DFT reaches this structure both by itself and after a learned potential has taken the relaxation's first steps. No distortion of lower symmetry was looked for, except any that an order of spins or orbitals brings, so the crystal may be unstable against one.", "The lowest orders that were compared lie within 1 meV per magnetic atom of each other, so in this method the crystal would order only below about 10 K, if at all, unless other pairs of spins couple more strongly.", "Through its 6 F, Ba shares edges with 3 Mo. Through its 6 F, Mo shares edges with 3 Ba. That count leaves out Rb.", "The magnetic order is undecided, since the lowest states are too close to rank with confidence.", "The gap depends on the order: in r²SCAN+U and on the same k-points, another state, with opposed spins and no net moment, has a gap that is 0.08 eV wider.", "Occupations of the d shells' natural orbitals, out of 1 for each spin, with U = 2.7 eV on Mo: Mo, majority 0.98 × 3, 0.23 × 2 and minority 0.20 × 2, 0.09 × 3.", "The band gap is direct, at Γ. Both edges of the gap belong to the majority spin."]}, "run_times": {"relaxation_and_ground_state": ["The learned potential PET-MAD, first guess at the structure, which DFT may not use (18 atoms): 9 s on 4 vCPUs (AMD EPYC).", "r²SCAN+U single point, 7 runs (spin-polarised): from 10 s (18 atoms, 24 k-points, light settings) to 31 s (18 atoms, 81 k-points, light settings) on 4 vCPUs (Intel Xeon), summing to 2.1 min.", "r²SCAN+U single point, 10 runs (spin-polarised): from 8 s to 36 s (both of those: 36 atoms, 12 k-points, light settings) on 16 vCPUs (Intel Xeon), summing to 3.0 min.", "r²SCAN+U relaxation, 6 runs (spin-polarised): from 6 s (18 atoms, 3×3×3 k-mesh, 2 steps) to 27 s (36 atoms, 12 k-points, 9 steps) on 16 vCPUs (Intel Xeon), summing to 94 s.", "r²SCAN+U single point (18 atoms, 24 k-points, light settings): 17 s on 4 vCPUs (Intel Xeon).", "r²SCAN+U single point with band energies, 2 runs (18 atoms, 144 k-points, spin-polarised): 21 s (bands at 3 k-points) and 24 s (bands at 51 k-points) on 16 vCPUs (Intel Xeon).", "Together these used 96 vCPU-minutes."]}}